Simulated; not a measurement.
{"formula": "PON3H6", "space_group": "P2_1/c", "property": "spin–orbit splittings at the band edges", "method": {"name": "r²SCAN with spin–orbit coupling", "program": "dft", "known_error": "In our tests on 11 semiconductors with no atom heavier than tellurium, r²SCAN's split-off energies were typically 5% under the measured ones (in Carrier and Wei, arXiv:cond-mat/0403409), while its gaps are usually too narrow, and its spin splittings have had only one test against measurement (Sakano et al., arXiv:1205.3005)."}, "notes": ["The bands, and so the gap, were made self-consistent with spin–orbit coupling, with no atom moved.", "The crystal has an inversion, which with time reversal keeps every level twofold, so no band's spins are split.", "The remaining notes are on the crystal's structure and ground state.", "In a crystal of molecules, the gap in r²SCAN+rVV10 was typically 35 to 45% narrower than by G₀W₀ in our tests."], "values": {"r²SCAN_gap_without_the_coupling_eV": 5.43, "r²SCAN_gap_with_the_coupling_eV": 5.43, "valence_top_at": "Γ", "conduction_bottom_at": "Γ", "valence_spin_splitting_meV": 0, "valence_spin_splitting_coefficient_α_eV_Å": 0, "conduction_spin_splitting_meV": 0, "conduction_spin_splitting_coefficient_α_eV_Å": 0}, "structure": {"cell": {"a": 8.19, "b": 8.565, "c": 5.35, "beta": 95.66}, "sites": [["P", "4e", 0.25, 0.0292, 0.3294], ["O", "4e", 0.2358, 0.5611, 0.0675], ["N", "4e", 0.0903, 0.1478, 0.2842], ["N", "4e", 0.2811, 0.5933, 0.6042], ["N", "4e", 0.4017, 0.1539, 0.3158], ["H", "4e", 0.0201, 0.6003, 0.1836], ["H", "4e", 0.0832, 0.2108, 0.1213], ["H", "4e", 0.246, 0.7066, 0.618], ["H", "4e", 0.2719, 0.555, 0.4231], ["H", "4e", 0.4046, 0.2407, 0.4468], ["H", "4e", 0.5153, 0.1058, 0.3149]], "relaxed_in": "r²SCAN+rVV10", "starting_structure": "a measured one from the Crystallography Open Database"}, "ground_state": {"method": "r²SCAN+rVV10", "program": "dft", "energy_above_hull_meV_per_atom": 3, "magnetic_order": "none"}, "notes_on_the_results": {"notes": ["Without the coupling, neither edge is a threefold level that lies clear of the other bands, so no split-off energy is given.", "The remaining notes are on the crystal's structure and ground state.", "Its volume ends 6% smaller than in the measured structure from which it began. The calculation leaves out thermal and zero-point expansion."]}, "run_times": {"this_property": ["r²SCAN single point (44 atoms, 24 k-points): 11 s on 4 vCPUs (AMD EPYC).", "r²SCAN single point (44 atoms, 112 k-points): 10 s on 16 vCPUs (AMD EPYC).", "r²SCAN single point with band energies, 2 runs (44 atoms, 24 k-points): 6 s (bands at 5 k-points) and 13 s (bands at 76 k-points) on 16 vCPUs (AMD EPYC).", "r²SCAN+SOC single point with band energies (44 atoms, 24 k-points, with a search for the band edges over many further k-points): 16 s on 16 vCPUs (AMD EPYC).", "Together these used 13 vCPU-minutes."]}}